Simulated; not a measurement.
{"formula": "Mg6In5Ga", "space_group": "Cmmm", "property": "plasma frequency and Fermi velocity", "method": {"name": "r²SCAN", "program": "The DFT code and BoltzTraP2 26.3.1", "known_error": "In our tests on 28 metals, its plasma frequencies missed the measured ones by 13% in the median and were mostly too high, most of all in the magnets Fe and FeSn, at 1.7 and 2.6 times the measured."}, "notes": ["BoltzTraP2 interpolated the bands from 6380 irreducible k-points. The sums over the Fermi surface are at 300 K, without spin–orbit coupling. The plasma frequency is Drude's, unscreened. All electrons are taken to have one mean free path λ, which isn't calculated. Correlations that make electrons heavier are left out."], "values": {"plasma_frequency_eV": 8.74, "rms_fermi_velocity_1e5_m_per_s": 13.3, "resistivity_times_mean_free_path_1e-16_ohm_m2": 9.06, "lowest_plasma_frequency_eV": 8.38, "highest_plasma_frequency_eV": 8.94, "resistivity_times_mean_free_path_along_best_axis_1e-16_ohm_m2": 8.76, "resistivity_times_mean_free_path_along_worst_axis_1e-16_ohm_m2": 9.71}, "structure": {"cell": {"a": 4.517, "b": 13.541, "c": 8.629}, "sites": [["Mg", "4k", 0, 0, 0.2589], ["Mg", "8n", 0, 0.3364, 0.2558], ["In", "2b", 0.5, 0, 0], ["In", "4i", 0, 0.1668, 0], ["In", "4j", 0, 0.1646, 0.5], ["Ga", "2c", 0.5, 0, 0.5]], "relaxed_in": "r²SCAN", "starting_structure": "a calculated one from the Alexandria database"}, "ground_state": {"method": "r²SCAN", "program": "dft", "energy_above_hull_meV_per_atom": 14, "magnetic_order": "none"}, "notes_on_the_results": {"notes": ["The plasma frequency is 8.94 eV along b, 8.89 along a and 8.38 along c, with a root mean square of 8.74. On their own k-mesh, these sums have 0.36 states per eV and atom at the Fermi level.", "The resistivity times λ is 8.76 × 10⁻¹⁶ Ω m² along a, 8.77 along b and 9.71 along c, with a harmonic mean of 9.06."]}, "run_times": {"this_property": ["r²SCAN single point with band energies, 15 runs (12 atoms, 162 k-points): from 8 s (bands at 60 k-points) to 55 s (bands at 1,595 k-points) on 16 vCPUs (AMD EPYC), summing to 7.5 min.", "BoltzTraP2, band interpolation and Boltzmann transport, 5 runs (12 atoms): from 13 s (8 bands, 60 irreducible k-points) to 50 s (9 bands, 2,423 irreducible k-points) on 4 vCPUs (AMD EPYC), summing to 1.8 min.", "BoltzTraP2, band interpolation and Boltzmann transport (12 atoms, 9 bands, 6,380 irreducible k-points): 4.1 min on 32 vCPUs (AMD EPYC).", "Together these used 4.3 vCPU-hours."]}}